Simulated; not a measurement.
{"formula": "Ca3VN3", "space_group": "Cmcm", "property": "self-trapping of a carrier as a small polaron", "of": {"carrier": "hole"}, "method": {"name": "r²SCAN supercell at one k-point, searched from several distortions in PBEsol, with the carrier's self-interaction avoided by taking its energy from an orbital of the distorted, neutral cell and its forces from a run with a twentieth of it, and corrected for the cell's size", "program": "VASP 6.6.1, with our DFT code for the permittivities, and pydefect 0.10.1 for the correction", "known_error": "In 34 cases in oxides and halides, of which only three were free holes, it agreed with measurement on whether a carrier traps itself."}, "notes": ["A starting distortion around a single atom was calculated for V, Ca and N."], "values": {"trapping_energy_eV": 0.0}, "structure": {"cell": {"a": 8.49, "b": 10.329, "c": 5.053}, "sites": [["Ca", "4c", 0, 0.1083, 0.25], ["Ca", "8g", 0.2138, 0.3848, 0.25], ["V", "4c", 0, 0.6973, 0.25], ["N", "4c", 0, 0.8728, 0.25], ["N", "8g", 0.1928, 0.6241, 0.25]], "relaxed_in": "r²SCAN", "starting_structure": "a measured one from the Crystallography Open Database"}, "ground_state": {"method": "r²SCAN", "program": "our DFT code", "energy_above_hull_meV_per_atom": 0, "magnetic_order": "none"}, "notes_on_the_results": {"notes": ["The supercell has 56 atoms, and its images lie 9.9 Å apart. In that cell, at one mean-value k-point, away from Γ, VASP relaxed three starting distortions with PBEsol, and then with r²SCAN the lowest that stayed localised. In r²SCAN, at that k-point, the undistorted cell's highest filled orbital is 83% on V and 14% on Ca, counting only what lies within spheres about the atoms. The hole's level is the energy of the highest filled orbital of the distorted, neutral cell.", "A localised hole is only metastable, and costs 0.03 eV more than a free one at the valence-band top. So the trapping energy is given as 0, though that cost is within this method's error. Its level lies 0.23 eV above that edge, and the distortion costs 0.26 eV.", "40% of its orbital is on one V, with 40% on another V, 5.1 Å away. The first V's 3 bonds to N, of 1.81 Å, shorten by 0.01 Å.", "These energies already include pydefect's correction for the cell's small size, mostly for the ions' polarisation beyond it. It lowers the hole's energy by 0.14 eV and deepens its level by 0.31 eV, but those parts depend on the supercell, and only the totals belong to the crystal. The correction uses a high-frequency permittivity of 5.6 to 10.6 by axis, and a static permittivity of 14 to 20 by axis.", "The remaining notes are on the crystal's structure and ground state.", "At its size, the gap in r²SCAN is typically 20 to 40% too narrow, by our tests, and can be under half the real one."]}, "run_times": {"this_property": ["Our DFT code, r²SCAN single point (14 atoms, 48 k-points): 7 s on 4 vCPUs (AMD EPYC).", "Our DFT code, r²SCAN DFPT Γ-point phonons, permittivity and Born charges with their ground state (14 atoms, 90 k-points, 432-point k-mesh for the density and further k-points of its own for the field's response): 1.8 min on 16 vCPUs (AMD EPYC).", "pydefect, finite-size charge corrections, 4 runs: 3 to 4 s each on 4 vCPUs (AMD EPYC), summing to 15 s."]}}